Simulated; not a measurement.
{"formula": "CsNd2Ag3Te5", "space_group": "Cmcm", "property": "band gap", "method": {"name": "HSE06, without phonons or spin–orbit coupling, but for the values that name the coupling", "program": "our DFT code", "known_error": "In our tests on 80 compounds of Cu or Ag, HSE06 missed the measured gap by 0.35 eV on average, and was usually too narrow."}, "notes": ["Real 4f levels can lie within the gap, and absorb light below it.", "Coordinates of k are in the reciprocal axes of the conventional cell.", "The remaining notes are on the crystal's structure and ground state.", "Nd is calculated as trivalent, with its 4f electrons held in the core, so their moment and levels are left out. Its PAW file is pslibrary's, regenerated with an added f projector that was set by agreement with VASP.", "The ground state's values with spin–orbit coupling are our DFT code's without it, plus the changes that VASP finds in r²SCAN, since our DFT code can't add it with our PAW files that hold 4f electrons in the core."], "caution": "The crystal's structure or ground state is in some doubt; see the notes after the results.", "structure": {"cell": {"a": 4.612, "b": 16.144, "c": 18.847}, "sites": [["Cs", "4c", 0, 0.0583, 0.25], ["Ag", "4c", 0, 0.34, 0.25], ["Ag", "8f", 0, 0.4146, 0.5277], ["Nd", "8f", 0, 0.1909, 0.5935], ["Te", "4c", 0, 0.7443, 0.25], ["Te", "8f", 0, 0.1714, 0.0731], ["Te", "8f", 0, 0.4411, 0.1209]], "relaxed_in": "r²SCAN+rVV10", "starting_structure": "a measured one from the Crystallography Open Database"}, "values": {"band_gap_eV": 1.54, "gap_type": "indirect", "valence_top_at": "Γ", "conduction_bottom_at": "zone-boundary point k = (0, 1, 0)", "least_direct_gap_eV": 1.73, "least_direct_gap_at": "Γ", "band_gap_with_spin_orbit_eV": 1.35, "least_direct_gap_with_spin_orbit_eV": 1.54}, "ground_state": {"method": "r²SCAN+rVV10", "program": "our DFT code", "energy_above_hull_meV_per_atom": 0, "band_gap_eV": 1.18, "band_gap_with_spin_orbit_eV": 0.99, "magnetic_order_without_4f_moments": "none"}, "notes_on_the_results": {"notes": ["The gap with spin–orbit coupling is HSE06's, less the 0.19 eV that the coupling takes from the gap in VASP's r²SCAN on this structure. That is only an estimate, and may be too wide, since VASP's band edges weren't searched for. The least direct gap with it is estimated in the same way. The coupling can't be added in our DFT code, since our PAW files with 4f electrons in the core are only scalar-relativistic.", "The remaining notes are on the crystal's structure and ground state.", "The ground state's band edges weren't searched for again with spin–orbit coupling, so its gap with that may be too wide."]}, "run_times": {"this_property": ["Our DFT code, HSE06 single point with band energies (22 atoms, 20 k-points, bands at 4 k-points): 6.3 min on 32 vCPUs (AMD EPYC)."]}}